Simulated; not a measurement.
{"material": "amorphous Si₁O₁.₇₁N₀.₁₉ on GaN", "family": "amorphous insulators on GaN and silicon carbide", "design": {"channel": "GaN", "host": "Si", "guest": "Si", "share": 0.1, "nitrogen": 0.1}, "what": "one cell of amorphous Si₁O₁.₇₁N₀.₁₉", "formula": "N8O70Si41", "method": "Quenched from the melt with the learned potential PET-MAD, which also gave the vibrations, and relaxed with its cell in r²SCAN (our DFT code). The gap with vibrations is from one snapshot, so its difference from the gap at rest is noisy. A gap is at Γ. It passes over one filled level for every 20 anions, and up to as many empty ones that are spread over fewer than ten atoms. The optical permittivity is from r²SCAN in VASP.", "check_against_measurements": {"summary": "Barriers for holes were compared with 18 photoemission values from three groups, mostly of simple oxides on GaN. A change of insulator within one group's values was 0.63 eV off, against 1.03 eV for predicting no change, but among the metal oxides alone it was hardly better than predicting no change. Barriers for electrons failed the same check (1.6 eV off, no better than no change), and oxynitrides, the interface's own dipole and the other properties are unchecked.", "properties": {"barrier for holes": {"bar": "missed, with an error in a change of 0.63 eV, where 0.5 was allowed and predicting no change gives 1.03", "least_change_taken_as_resolved": "0.65 eV"}}, "failed": {"barrier for electrons": "an error in a change of 1.63 eV, against a bar of 0.50 and 1.60 for predicting no change"}}, "known_limit": "Against 12 measured cases on GaN and SiC, ten of this method's conduction edges were within about 0.8 eV, as often high as low. MgO's was about 3 eV too low, and that of an oxide of Al and Ti 1.5 eV too high. So a change in the barrier for electrons between insulators was no better than predicting none.", "caveats": ["By our own rule, a cell is partly crystallised if its cations' strongest Bragg peak is over half a perfect crystal's. Glassy ones have 0.15 to 0.4 of it, and some lie between.", "The hybrid's gaps of these glasses can miss those of real films by about 2 eV either way. Silica's is 9.9 eV against a measured 8.9 (Afanas'ev and Stesmans, 2000), and MgO's barriers on GaN are 2.3 eV for holes and 0.1 for electrons, against a measured 1.2 and 2.8 (Supardan and colleagues, 2019)."], "quench_ps": 13.8, "partly_crystallised": false, "density_g_cm3": 2.132, "optical_permittivity_zz": 2.165, "gap_ev": {"r2scan": 4.37, "hse06": 5.308, "dielectric_dependent_pbe0": 8.017, "dielectric_dependent_pbe0_with_vibrations": 7.795}, "cations": {"Si": {"anions_around": 3.951, "median_bond_angstrom": 1.626}}, "largest_force_left_ev_angstrom": 0.05, "structure_from_learned_potential": {"lattice_angstrom": [[12.309, 0.0, 0.0], [0.0, 12.309, 0.0], [0.0, 0.0, 12.309]], "sites_fractional": [["Si", 0.507, 0.1996, 0.7954], ["N", 0.4057, 0.1119, 0.8379], ["Si", 0.55, 0.6413, 0.6062], ["O", 0.3562, 0.453, 0.6406], ["O", 0.0504, 0.7092, 0.5061], ["O", 0.2914, 0.9772, 0.4363], ["O", 0.8838, 0.3646, 0.2156], ["Si", 0.3877, 0.7109, 0.4341], ["O", 0.4894, 0.3184, 0.7393], ["Si", 0.6915, 0.936, 0.2185], ["O", 0.459, 0.5152, 0.8202], ["O", 0.8917, 0.3809, 0.5021], ["O", 0.2456, 0.1243, 0.9679], ["N", 0.4022, 0.7277, 0.8716], ["Si", 0.3628, 0.065, 0.9616], ["O", 0.7518, 0.695, 0.0121], ["O", 0.4368, 0.6793, 0.5541], ["O", 0.431, 0.5697, 0.0212], ["O", 0.5697, 0.7051, 0.7206], ["O", 0.2249, 0.2911, 0.6026], ["O", 0.7444, 0.0241, 0.6003], ["O", 0.805, 0.6342, 0.2129], ["O", 0.7458, 0.2437, 0.6467], ["O", 0.2698, 0.4443, 0.3022], ["O", 0.4518, 0.4489, 0.1904], ["Si", 0.7389, 0.7709, 0.9078], ["Si", 0.0065, 0.3342, 0.2656], ["O", 0.8777, 0.1297, 0.2305], ["Si", 0.3378, 0.8513, 0.8576], ["Si", 0.0475, 0.6435, 0.6225], ["Si", 0.8956, 0.4696, 0.6005], ["O", 0.0589, 0.4325, 0.3333], ["Si", 0.1927, 0.206, 0.8811], ["O", 0.166, 0.4508, 0.7315], ["O", 0.6463, 0.6804, 0.5288], ["O", 0.1028, 0.4403, 0.9557], ["Si", 0.2324, 0.4206, 0.6179], ["Si", 0.0052, 0.9029, 0.2904], ["O", 0.9182, 0.8063, 0.2632], ["O", 0.5811, 0.2158, 0.9033], ["O", 0.5548, 0.5106, 0.634], ["Si", 0.7898, 0.3077, 0.7524], ["Si", 0.6466, 0.3205, 0.9468], ["O", 0.8493, 0.2203, 0.8377], ["Si", 0.8538, 0.2134, 0.9677], ["O", 0.7035, 0.8116, 0.2583], ["N", 0.0027, 0.2358, 0.3629], ["O", 0.816, 0.6998, 0.4127], ["Si", 0.4847, 0.0468, 0.18], ["O", 0.2141, 0.8496, 0.8152], ["Si", 0.8108, 0.7411, 0.2904], ["O", 0.0159, 0.8599, 0.7143], ["O", 0.7883, 0.9627, 0.1323], ["O", 0.3422, 0.934, 0.9606], ["Si", 0.777, 0.6859, 0.5358], ["Si", 0.1975, 0.443, 0.8598], ["Si", 0.4048, 0.95, 0.3769], ["Si", 0.5169, 0.7836, 0.8092], ["Si", 0.7399, 0.6038, 0.1058], ["Si", 0.5977, 0.0917, 0.3732], ["N", 0.4172, 0.6135, 0.3453], ["O", 0.1546, 0.1668, 0.7617], ["Si", 0.2527, 0.9969, 0.5586], ["Si", 0.3883, 0.5934, 0.8991], ["Si", 0.9284, 0.1127, 0.3541], ["O", 0.8231, 0.7826, 0.6118], ["O", 0.6947, 0.0137, 0.3253], ["O", 0.1631, 0.0919, 0.5604], ["O", 0.5787, 0.9569, 0.1535], ["O", 0.5025, 0.021, 0.4303], ["O", 0.2568, 0.3237, 0.8735], ["O", 0.1996, 0.8895, 0.609], ["N", 0.9735, 0.9935, 0.3832], ["O", 0.155, 0.6923, 0.6838], ["O", 0.545, 0.1099, 0.7025], ["O", 0.4389, 0.8248, 0.3911], ["O", 0.5688, 0.4036, 0.0115], ["O", 0.1441, 0.6163, 0.34], ["O", 0.4355, 0.0947, 0.0677], ["Si", 0.382, 0.5084, 0.2832], ["O", 0.9533, 0.6656, 0.7122], ["O", 0.1115, 0.8298, 0.3278], ["Si", 0.4411, 0.0275, 0.7284], ["Si", 0.1399, 0.196, 0.6331], ["O", 0.8554, 0.1684, 0.4713], ["O", 0.614, 0.5773, 0.1294], ["O", 0.901, 0.1052, 0.021], ["O", 0.3912, 0.9855, 0.25], ["O", 0.0187, 0.5173, 0.5959], ["O", 0.6485, 0.1745, 0.4612], ["O", 0.7931, 0.4909, 0.0616], ["O", 0.6139, 0.8058, 0.8977], ["O", 0.8099, 0.5641, 0.5771], ["O", 0.0799, 0.3239, 0.1518], ["O", 0.0198, 0.2401, 0.5981], ["O", 0.7021, 0.368, 0.8345], ["O", 0.9262, 0.3296, 0.0116], ["Si", 0.0612, 0.3354, 0.0225], ["Si", 0.7383, 0.1399, 0.557], ["O", 0.0817, 0.2315, 0.9483], ["N", 0.8346, 0.8109, 0.8346], ["Si", 0.8266, 0.3717, 0.0984], ["N", 0.4451, 0.8964, 0.7718], ["Si", 0.9011, 0.7883, 0.7209], ["O", 0.2648, 0.5496, 0.8925], ["Si", 0.1672, 0.4929, 0.3744], ["Si", 0.1394, 0.7299, 0.4083], ["Si", 0.95, 0.2654, 0.4892], ["Si", 0.4675, 0.4452, 0.7087], ["N", 0.7454, 0.2753, 0.0358], ["O", 0.1987, 0.4766, 0.5023], ["O", 0.0042, 0.9661, 0.1662], ["O", 0.5405, 0.1392, 0.26], ["Si", 0.5184, 0.499, 0.0868], ["O", 0.2604, 0.7381, 0.457], ["O", 0.3554, 0.0362, 0.6306], ["Si", 0.8969, 0.0367, 0.137], ["Si", 0.1431, 0.824, 0.7063], ["O", 0.8705, 0.4039, 0.7129]]}, "structure_after_r2scan": {"lattice_angstrom": [[12.796, -0.051, -0.146], [-0.051, 12.354, 0.244], [-0.146, 0.244, 11.748]], "sites_fractional": [["Si", 0.5096, 0.1962, 0.795], ["N", 0.4076, 0.1134, 0.8355], ["Si", 0.5509, 0.6408, 0.6084], ["O", 0.3642, 0.438, 0.6185], ["O", 0.0538, 0.7021, 0.5017], ["O", 0.2901, 0.9825, 0.4294], ["O", 0.8921, 0.3702, 0.215], ["Si", 0.3819, 0.7101, 0.431], ["O", 0.4921, 0.3192, 0.7443], ["Si", 0.6873, 0.9331, 0.2169], ["O", 0.4396, 0.5146, 0.8107], ["O", 0.8961, 0.3838, 0.5034], ["O", 0.2492, 0.1186, 0.9726], ["N", 0.4029, 0.7291, 0.8743], ["Si", 0.3629, 0.0644, 0.9614], ["O", 0.7168, 0.6795, 0.9919], ["O", 0.4397, 0.6751, 0.5528], ["O", 0.4619, 0.5711, 0.0191], ["O", 0.5631, 0.7029, 0.7279], ["O", 0.2104, 0.3019, 0.5938], ["O", 0.7506, 0.0314, 0.6282], ["O", 0.8156, 0.6435, 0.1915], ["O", 0.7405, 0.2551, 0.6383], ["O", 0.2658, 0.4535, 0.2901], ["O", 0.4533, 0.4446, 0.1971], ["Si", 0.7278, 0.7729, 0.8942], ["Si", 0.0095, 0.3363, 0.2689], ["O", 0.8715, 0.1295, 0.2387], ["Si", 0.338, 0.8512, 0.8578], ["Si", 0.0482, 0.642, 0.6284], ["Si", 0.8998, 0.4701, 0.6055], ["O", 0.0644, 0.4349, 0.3327], ["Si", 0.1942, 0.2058, 0.8875], ["O", 0.1923, 0.4663, 0.7323], ["O", 0.6497, 0.6805, 0.5373], ["O", 0.104, 0.4381, 0.9491], ["Si", 0.2393, 0.4267, 0.6117], ["Si", 0.9997, 0.9056, 0.3016], ["O", 0.914, 0.8098, 0.2767], ["O", 0.5908, 0.2061, 0.9031], ["O", 0.5551, 0.5098, 0.6357], ["Si", 0.7835, 0.3115, 0.7508], ["Si", 0.6487, 0.3134, 0.9491], ["O", 0.839, 0.2166, 0.8337], ["Si", 0.8516, 0.2137, 0.9678], ["O", 0.7045, 0.8059, 0.2462], ["N", 0.0008, 0.2362, 0.3706], ["O", 0.8041, 0.6832, 0.405], ["Si", 0.4909, 0.0475, 0.1765], ["O", 0.2163, 0.85, 0.8187], ["Si", 0.8105, 0.7394, 0.2818], ["O", 0.0157, 0.8579, 0.719], ["O", 0.7823, 0.9702, 0.1342], ["O", 0.3472, 0.9333, 0.963], ["Si", 0.776, 0.6809, 0.5364], ["Si", 0.2086, 0.4456, 0.8691], ["Si", 0.4025, 0.9533, 0.3795], ["Si", 0.5116, 0.7898, 0.807], ["Si", 0.7404, 0.5949, 0.0969], ["Si", 0.5983, 0.081, 0.3793], ["N", 0.4089, 0.6191, 0.3359], ["O", 0.1631, 0.1661, 0.7623], ["Si", 0.244, 0.004, 0.5522], ["Si", 0.3927, 0.5929, 0.9037], ["Si", 0.9286, 0.1128, 0.3655], ["O", 0.8297, 0.7795, 0.6036], ["O", 0.6853, 0.9965, 0.3353], ["O", 0.1613, 0.1021, 0.5491], ["O", 0.5784, 0.9579, 0.1473], ["O", 0.4997, 0.0186, 0.439], ["O", 0.2574, 0.3229, 0.8839], ["O", 0.1884, 0.8968, 0.6048], ["N", 0.9731, 0.9938, 0.3977], ["O", 0.1506, 0.6955, 0.6916], ["O", 0.5363, 0.1128, 0.6928], ["O", 0.4298, 0.8275, 0.3935], ["O", 0.5708, 0.3896, 0.0166], ["O", 0.143, 0.6252, 0.3226], ["O", 0.44, 0.1025, 0.0629], ["Si", 0.3789, 0.5108, 0.2781], ["O", 0.9561, 0.6651, 0.7165], ["O", 0.1077, 0.8368, 0.3291], ["Si", 0.4347, 0.0327, 0.7217], ["Si", 0.138, 0.1997, 0.6297], ["O", 0.8557, 0.1689, 0.4793], ["O", 0.6318, 0.547, 0.1474], ["O", 0.9015, 0.1066, 0.0218], ["O", 0.3971, 0.9889, 0.2454], ["O", 0.02, 0.5147, 0.6083], ["O", 0.6534, 0.1651, 0.4619], ["O", 0.8005, 0.4914, 0.0479], ["O", 0.614, 0.8275, 0.8828], ["O", 0.8133, 0.5613, 0.5832], ["O", 0.0778, 0.3199, 0.1534], ["O", 0.0169, 0.2368, 0.6103], ["O", 0.6986, 0.3687, 0.8324], ["O", 0.9286, 0.3287, 0.0034], ["Si", 0.0595, 0.3326, 0.0178], ["Si", 0.7414, 0.1411, 0.5654], ["O", 0.0852, 0.2274, 0.9506], ["N", 0.8328, 0.8038, 0.8343], ["Si", 0.8343, 0.3736, 0.0926], ["N", 0.437, 0.8986, 0.7637], ["Si", 0.9038, 0.786, 0.7212], ["O", 0.2751, 0.5439, 0.9225], ["Si", 0.1684, 0.5024, 0.3629], ["Si", 0.1408, 0.7298, 0.4037], ["Si", 0.947, 0.2666, 0.497], ["Si", 0.4648, 0.4425, 0.7031], ["N", 0.7525, 0.2754, 0.0392], ["O", 0.2003, 0.4946, 0.4977], ["O", 0.9939, 0.9691, 0.1713], ["O", 0.5481, 0.135, 0.2591], ["Si", 0.5307, 0.4863, 0.0944], ["O", 0.2589, 0.7336, 0.4564], ["O", 0.3426, 0.0448, 0.6277], ["Si", 0.8899, 0.0387, 0.1434], ["Si", 0.139, 0.8265, 0.7094], ["O", 0.8715, 0.4019, 0.7217]]}, "run_times": ["r²SCAN and HSE06 on the channel's crystal in our DFT code (4 atoms): 11 s on 16 vCPUs (Intel Xeon).", "melt, quench and vibrations of the glass with PET-MAD, 6 runs (119 atoms): 1,652 to 2,579 s each on 4 vCPUs (AMD EPYC).", "r²SCAN relaxation of the glass in our DFT code, 6 runs (119 atoms): 101 to 241 s each on 16 vCPUs (AMD EPYC, Intel Xeon).", "levels of the glass in our DFT code, once with HSE06 and twice with dielectric-dependent PBE0, 6 runs (119 atoms): 208 to 285 s each on 16 vCPUs (AMD EPYC).", "melt and quench of the insulator on the channel with PET-MAD, 10 runs (301 atoms): 789 to 1,526 s each on 16 vCPUs (AMD EPYC, Intel Xeon).", "r²SCAN relaxation of the stack in our DFT code, 10 runs (391 atoms): 359 to 948 s each on 16 vCPUs (AMD EPYC, Intel Xeon)."]}